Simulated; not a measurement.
{"formula": "MgPd3Sb2", "space_group": "C2/m", "property": "Mössbauer parameters", "of": {"nucleus": "121Sb"}, "method": {"name": "r²SCAN", "program": "dft", "known_error": "In our tests its isomer shifts missed 16 measured ones by 0.5 mm/s on average, and its quadrupole couplings missed 83 measured ones of various elements, three of them Sb's, by 10% in the median."}, "notes": ["The parameters are for atoms at rest. Velocities are for the γ ray of 37.13 keV. The coupling is eQVzz, for the ground level's tabulated quadrupole moment Q of −543 mb (Stone, IAEA, INDC(NDS)-0833, 2021). A site's number counts its element's sites in the structure's order.", "The isomer shift is against InSb, from the density at the nucleus by a straight line that is fitted to the measured shifts of 16 sites. In our tests that line put InSb itself at +0.47 mm/s, and not at zero. How well it ranks similar crystals hasn't been tested.", "Spin–orbit coupling is left out, which can move the gradients at and beside Sb. In our tests it moved some heavy elements' by next to nothing, and Bi's in Bi₂Se₃ by over half.", "Where the asymmetry is near 1, the signs and Vzz's axis say little."], "caution": "The crystal's structure or ground state is in some doubt; see the notes after the results.", "values": {"sites": {"Sb1": {"isomer_shift_mm_per_s": -0.14, "quadrupole_coupling_mm_per_s": 6.78, "Vzz_1e21_V_per_m2": -15.5, "asymmetry": 0.14, "Vzz_axis": "at 24° to its shortest bond (to Pd)"}, "Sb2": {"isomer_shift_mm_per_s": -0.78, "quadrupole_coupling_mm_per_s": 6.11, "Vzz_1e21_V_per_m2": -13.9, "asymmetry": 0.83, "Vzz_axis": "at 26° to its shortest bond (to Pd)"}, "Sb3": {"isomer_shift_mm_per_s": 0.87, "quadrupole_coupling_mm_per_s": -8.15, "Vzz_1e21_V_per_m2": 18.6, "asymmetry": 0.15, "Vzz_axis": "at 80° to its shortest bond (to Pd)"}}, "mean_isomer_shift_mm_per_s": -0.02}, "structure": {"cell": {"a": 18.242, "b": 4.432, "c": 8.542, "beta": 90.65}, "sites": [["Mg", "2a", 0, 0, 0], ["Mg", "4i", 0.1916, 0, 0.7264], ["Pd", "2d", 0, 0.5, 0.5], ["Pd", "4i", -0.0123, 0, 0.3049], ["Pd", "4i", 0.2295, 0, 0.4021], ["Pd", "4i", 0.2985, 0, 0.0675], ["Pd", "4i", 0.4301, 0, 0.8709], ["Sb", "4i", 0.1589, 0, 0.1255], ["Sb", "4i", 0.3587, 0, 0.5766], ["Sb", "4i", 0.4264, 0, 0.2132]], "relaxed_in": "r²SCAN", "starting_structure": "a guess, made by putting other elements into a known structure and scaling its cell"}, "ground_state": {"method": "r²SCAN", "program": "dft", "energy_above_hull_meV_per_atom": 95, "magnetic_order": "none"}, "notes_on_the_results": {"notes": ["By Löwdin's projections, Sb1's valence shell holds 1.69 s and 3.56 p electrons, of which the p orbital along the axis of Vzz holds 1.30 electrons, and the two across it 1.13 each on average; Sb2's valence shell holds 1.72 s and 3.44 p electrons, of which the p orbital along the axis of Vzz holds 1.24 electrons, and the two across it 1.10 each on average; Sb3's valence shell holds 1.64 s and 3.68 p electrons, of which the p orbital along the axis of Vzz holds 1.12 electrons, and the two across it 1.28 each on average. These counts move charge from anions to cations, so they compare only between sites with like neighbours, and to about 0.03 electron. In our tests an imbalance of under 0.2 electron followed the gradient poorly. In a few test crystals an s electron was worth about −19 mm/s of shift, and a p electron +1.", "The remaining notes are on the crystal's structure and ground state.", "The crystal's relaxation moved far from the starting structure."]}, "run_times": {"this_property": ["r²SCAN single point with electric field gradients, 2 runs (18 atoms): 40 s (270 k-points) and 68 s (600 k-points) on 16 vCPUs (Intel Xeon).", "r²SCAN single point (18 atoms, 270 k-points): 41 s on 16 vCPUs (Intel Xeon).", "Together these used 40 vCPU-minutes."]}}